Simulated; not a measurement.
{"step": "N2* → 2 N*", "covered_by": "NH*, 14 in the cell, or 12.6 a nm²", "face": "Mo(321)", "about": "Part of a network of reactions for the thermal atomic layer deposition of Mo on itself. The slab was cut from the crystal at rev-vdW-DF2's lattice (a = 3.149 Å), and is 8.2 Å thick, with its lowest 45% of atoms held. It has narrow (110) terraces, between close-packed steps. In rev-vdW-DF2's tests of this slab with Cl, CO and an adatom, a finer k-mesh than the energies' moved an energy of adsorption by up to 0.02 eV (0.9%), a wider cell (where the site was the same) by 0.010 eV (0.5%), and more held layers by 0.007 eV (0.4%), where the percentages are of those energies' mean size.", "method": "Plane-wave PAW DFT in our DFT code. rev-vdW-DF2 made the structures and vibrations, from starts that learned potentials proposed, and r²SCAN+rVV10, optB88-vdW and RPBE are single points on those structures. optB88-vdW is close kin to rev-vdW-DF2, so their agreement shows little. RPBE has no dispersion, so it binds large fragments too weakly, to the slab and to each other. A star marks what is adsorbed. Energies are electronic, with no zero-point energy unless they say so. PET-MAD ran with D3 dispersion. The slab is Mo66, with its lowest 30 atoms held, in a cell of 1.11 nm² by 25 Å, with a dipole correction. Its k-mesh is 2×2 shifted for structures and 3×3 for energies, which are extrapolated from a Gaussian smearing of 0.2 eV. Each energy had a search for lower electronic states. rev-vdW-DF2's also tested for a magnet, and the other methods have spin only where it found one. In a bond or a structure the slab's atoms are marked (s) and the layer's (l), and z is from the slab's highest atom under the layer alone. Atoms count as bonded within 1.22 times the sum of their covalent radii plus 0.1 Å, and hollows of different stacking aren't told apart. Wavenumbers are with the slab held still, so by the reduced mass the stretch of a bond to one of its atoms is too low, by up to about half where that atom is much the lighter. The layer is held still too, so the stretch of a heavy atom's bond to one of its light atoms can be several times too low. The layer's copies are spectators, and whatever the equation names is added to them. Every structure has that same count, which stay whole on the slab but are arranged anew, and its energy is taken against the layer alone, as its own search arranged it, which needn't be the lowest way. What is added can squeeze the spectators into the rest of a small cell, which can cost more than on a wide face at this coverage. Only a metal atom that is added, bare or in a complex, may bond to spectators, and not if one of its ligands is their like. Any other bond to one counts as another species, and so as another step. Whether such a layer would form, or last at a process's temperature, isn't tested here. Each reactant and product is at its lowest found, in a cell of its own with the whole layer.", "the_layer_alone_in_rev-vdW-DF2": {"copies_by_their_bonds": {"N to 3 Mo": 6, "N to 4 Mo": 6, "N to 2 Mo": 2}}, "search": "The learned potential PET-MAD began 18 scans and 40 guesses with the bonds half made, tried tops in 64 further arrangements of the spectators, and refined the lowest. DFT tried 3 of its lowest paths, and a lower one may exist. Moves between sites, of the spectators too, are taken to be faster than the step.", "known_errors": ["Against 15 barriers of small molecules on Ru, Rh, Ir and NiAl, derived from measurements (three are those of functionals that match molecular beams, one of them RPBE), the mean absolute error was 0.41 eV (46% of the mean size) in rev-vdW-DF2, 0.50 (55%) in r²SCAN+rVV10, 0.35 (39%) in optB88-vdW and 0.16 (18%) in RPBE. On average rev-vdW-DF2 put the 7 from the gas 0.56 eV (77%) too low, the 5 splittings on the surface 0.29 eV (31%) too low and the 3 recombinations 0.28 eV (22%) too high. In rev-vdW-DF2, 29 differences between them of over 0.2 eV (0.87 on average) were 58% off, and 86% had the right sign. So rev-vdW-DF2 missed our pass mark (0.2 eV and 25%, with differences under 50% off and 85% right in sign). RPBE met it. Trends between faces are barely tested. No measured case had a halogen, a precursor or a large ligand, or was on Mo or a silicide.", "That check is of clean faces. Among spectators only two values were checked, water's binding among O on Ru and CO's barrier to burning among O on Rh (with 0.44 of a layer, against the measured 0.5), and the mean absolute error was 0.18 eV (20% of the mean size) in rev-vdW-DF2, 0.33 (37%) in r²SCAN+rVV10, 0.18 (21%) in optB88-vdW and 0.27 (30%) in RPBE. These are too few for a pass.", "A lower arrangement may exist. A fragment that is no step's reactant has seldom had such a start.", "Of 161 random states and tops on covered faces, a search twice as long from another seed found one lower by over 0.1 eV for 29 (18%), by 1.12 eV at most, and only a higher one for 25. It found one for 1 of the 2 that had none.", "In 14 random cases with no spin in the narrower cells, VASP's r²SCAN+rVV10 gave the saddles' heights over their two ends within 0.008 eV of this program's on average (1.0% of their mean size), and 0.04 eV at worst."], "outcome": "The top is a saddle that was converged on DFT's forces, with a negative curvature along its mode. DFT relaxations from its two sides gave the structures before and after it. Those could stop at 0.05 eV/Å, so either may be a shelf and no true minimum.", "top_above_the_reactants_eV": {"covered": {"rev-vdW-DF2": 0.89, "r²SCAN+rVV10": 0.92, "optB88-vdW": 0.91, "RPBE": 0.99, "range": "0.10 eV, 11% of their mean size (0.03 eV without RPBE)"}, "clean": {"rev-vdW-DF2": 0.22, "r²SCAN+rVV10": 0.23, "optB88-vdW": 0.21, "RPBE": 0.23}}, "top_above_the_free_molecule_eV": {"covered": {"rev-vdW-DF2": 0.2, "r²SCAN+rVV10": 0.16, "optB88-vdW": 0.2, "RPBE": 0.71, "range": "0.55 eV, 173% of their mean size (0.04 eV without RPBE)", "signs": "agree"}, "clean": {"rev-vdW-DF2": -1.69, "r²SCAN+rVV10": -1.8, "optB88-vdW": -1.58, "RPBE": -0.76}}, "top_above_the_products_eV": {"covered": {"rev-vdW-DF2": 2.81, "r²SCAN+rVV10": 3.03, "optB88-vdW": 2.82, "RPBE": 2.74, "range": "0.29 eV, 10% of their mean size (0.22 eV without RPBE)"}, "clean": {"rev-vdW-DF2": 1.7, "r²SCAN+rVV10": 1.91, "optB88-vdW": 1.74, "RPBE": 1.84}}, "reaction_energy_eV": {"covered": {"rev-vdW-DF2": -1.92, "r²SCAN+rVV10": -2.11, "optB88-vdW": -1.91, "RPBE": -1.75, "range": "0.36 eV, 19% of their mean size (0.20 eV without RPBE)", "signs": "agree"}, "clean": {"rev-vdW-DF2": -1.49, "r²SCAN+rVV10": -1.68, "optB88-vdW": -1.53, "RPBE": -1.61}}, "rise_of_the_top_from_the_clean_face_eV": {"rev-vdW-DF2": 1.89, "r²SCAN+rVV10": 1.96, "optB88-vdW": 1.79, "RPBE": 1.48, "range": "0.48 eV, 27% of their mean size (0.17 eV without RPBE)", "signs": "agree"}, "rates": {"about": "By transition-state theory, at kT/h over the highest in free energy of the top and the two sides, with no tunnelling, diffusion or count of equivalent paths. Where two fragments meet, a constant is per site, and is to be multiplied by both coverages. The adsorbate's atoms vibrate harmonically on a rigid slab, with imaginary modes and those under 50 cm⁻¹ raised to that, which understates the entropy of what is loosely bound. They leave out the layer's own vibrations and the entropy of its arrangements.", "°C": [200, 300, 400], "forward": {"rev-vdW-DF2_zero_point_change_to_the_top_eV": -0.06, "rev-vdW-DF2_prefactor_over_the_top_at_300_°C_per_s": "4.0e+11", "log10_rate_constant_per_s": {"rev-vdW-DF2": [2.7, 4.3, 5.4], "r²SCAN+rVV10": [2.5, 4.1, 5.2], "optB88-vdW": [2.5, 4.1, 5.2], "RPBE": [1.7, 3.4, 4.7], "range": [1.0, 0.9, 0.7], "range_without_RPBE": [0.2, 0.2, 0.2]}}, "backward": {"rev-vdW-DF2_zero_point_change_to_the_top_eV": -0.06, "rev-vdW-DF2_prefactor_over_the_top_at_300_°C_per_s": "1.8e+13", "log10_rate_constant_per_s": {"rev-vdW-DF2": [-16.1, -10.9, -7.3], "r²SCAN+rVV10": [-18.4, -12.8, -8.9], "optB88-vdW": [-16.2, -11.0, -7.3], "RPBE": [-15.3, -10.2, -6.7], "range": [3.1, 2.6, 2.2], "range_without_RPBE": [2.3, 1.9, 1.6]}}, "from_the_gas": {"about": "Of an ideal gas that is trapped at every collision, and then either leaves or takes this step, on 15 sites a nm². It assumes a free way to where the path begins, which may be a ready hole in the layer, so the real chance may be orders of magnitude lower.", "collisions_per_site_and_s_at_10_Pa": [15000.0, 14000.0, 13000.0], "log10_chance_per_collision_if_the_way_in_is_free": {"rev-vdW-DF2": [-5.6, -5.2, -4.9], "r²SCAN+rVV10": [-5.1, -4.8, -4.6], "optB88-vdW": [-5.6, -5.2, -4.9], "RPBE": [-11.1, -9.7, -8.7], "range": [6.0, 4.9, 4.1], "range_without_RPBE": [0.5, 0.4, 0.3]}}}, "in_rev-vdW-DF2": {"apart": {"N2*": "N to 1 Mo", "N*": "N to 4 Mo"}, "along_the_path": {"before": {"eV_against_the_top_on_the_structures_mesh": -0.48, "parting_N1–N2_Å": 1.35, "bonded": "N to 4 Mo; N to 3 Mo"}, "top": {"eV_against_the_top_on_the_structures_mesh": 0.0, "parting_N1–N2_Å": 1.75, "bonded": "N to 4 Mo; N to 3 Mo"}, "after": {"eV_against_the_top_on_the_structures_mesh": -1.27, "parting_N1–N2_Å": 2.65, "bonded": "N to 4 Mo; N to 5 Mo"}}, "at_the_top": {"bonds_to_the_slab_Å": {"N1–Mo(s)": [2.06, 2.07, 2.07, 2.47], "N2–Mo(s)": [1.92, 1.98, 2.27]}, "own_bonds_Å": {"N1–N2": 1.75}, "bader_charge_e": -1.9, "bader_charges_e": {"N1": -0.95, "N2": -0.95}, "work_function_eV": {"the_layer_alone": 3.3, "with_it": 3.2}, "wavenumbers_cm-1": "598i 223 425 462 508 521", "to_the_nearest_spectators_Å": ["N1–N(l) 2.79", "N1–N(l) 2.86", "N1–N(l) 3.01"], "structure_Å": "N1 0.00 0.00 -0.29; N2 0.19 -1.61 0.36; Mo(s) -1.37 0.62 -1.71; Mo(s) 0.62 -1.24 -1.83; Mo(s) 1.48 1.32 -0.88; Mo(s) -1.78 -1.66 0.12; Mo(s) 0.29 -3.51 0.13; N(l) -2.08 1.86 -0.23; N(l) 0.82 2.60 0.58; N(l) 2.81 0.67 0.54"}}, "doubts": ["The barrier to getting through the layer from the gas has no estimate here, and may be what limits this step."], "run_times": ["a search for a fragment's layers with the learned potential PET-MAD (114 atoms): 2,376 s on 16 vCPUs (AMD EPYC).", "anneals by molecular dynamics, and relaxations with a learned potential, and not DFT (94 atoms): 99 s on one shared H100.", "relaxations with a learned potential, and not DFT (94 atoms): 1 s on one shared H100.", "rev-vdW-DF2 relaxation of a slab in our DFT code, 5 runs (94 atoms): 85 to 235 s each on 16 vCPUs (AMD EPYC).", "rev-vdW-DF2 single point on a slab in our DFT code, with a search for lower electronic states, 3 runs (94 to 96 atoms): 27 to 920 s each on 16 vCPUs (AMD EPYC, Intel Xeon).", "a search for a fragment's poses with the learned potential PET-MAD (68 atoms): 135 s on 16 vCPUs (AMD EPYC).", "a search for a step's saddles with the learned potential PET-MAD, 2 runs (68 to 96 atoms): 405 to 1,086 s each on 16 vCPUs (AMD EPYC, Intel Xeon).", "a search for a fragment's poses among spectators with the learned potential PET-MAD (96 atoms): 461 s on 16 vCPUs (AMD EPYC).", "rev-vdW-DF2 search for a saddle and its ends in our DFT code, with the learned potential PET-MAD choosing the steps (96 atoms): 3,312 s on 16 vCPUs (Intel Xeon).", "r²SCAN+rVV10 single point on a slab in our DFT code, with a search for lower electronic states, 2 runs (94 to 96 atoms): 250 to 285 s each on 16 vCPUs (AMD EPYC, Intel Xeon).", "optB88-vdW single point on a slab in our DFT code, with a search for lower electronic states, 2 runs (94 to 96 atoms): 75 to 164 s each on 16 vCPUs (AMD EPYC, Intel Xeon).", "RPBE single point on a slab in our DFT code, with a search for lower electronic states, 2 runs (94 to 96 atoms): 61 to 81 s each on 16 vCPUs (AMD EPYC, Intel Xeon).", "rev-vdW-DF2 force constants of an adsorbate by finite differences in our DFT code (96 atoms): 185 s on 16 vCPUs (AMD EPYC)."]}